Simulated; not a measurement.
{"subject": "A step of wet etching: the Si–Si bond of SiH₂(OH)–Si(OH)₃, attacked in water by water, with 3 further water molecules", "context": "The cluster is a free molecule that stands for one site of silicon, with no lattice to hold it. The etchant is met in rinses and every aqueous bath. Clusters and etchants are crossed systematically, so this needn't be a workable etch, and one step's rate isn't a film's etch rate.", "cluster_smiles": "O[SiH2:1][Si:2](O)(O)O", "etchant_smiles": "[OH2:3]", "numbered_atoms": "1 is the centre, 2 leaves it, and 3 or an atom like it attacks. Protons on N, O, S and halogens are free to move, so the names are of the starting forms.", "total_charge": 0, "method": {"search": "A learned potential (OrbMol-v2), with a correction for the solvent that we fitted to DFT, searched at random for the complexes, intermediates and saddles, with protons passing directly or by way of the other molecules. It kept only paths on which the named etchant breaks the named bond, though a water may bind the centre too, and which leave the cluster's other bonds whole. So an attack by another of the molecules, on another bond or on a capping group may be faster. Most of that search ran on a quicker network that we taught to copy the potential, which then refined the lowest. All structures are closed shells, so no path by way of radicals, or of the solid's own electrons and holes, was searched.", "structures_and_vibrations": "B3LYP-D4 in PySCF, in a C-PCM continuum of water with SMD's radii (but at least 2 Å for metals), then converged the lowest candidates, followed each saddle downhill to both its ends by relaxations in short steps, and gave the vibrations, by differences of its forces. Its basis is def2-SVP on H to F, and def2-TZVP on heavier atoms without the main groups' f functions, with diffuse functions on N, chalcogens and halogens. Every structure, vibration and energy here is from DFT or beyond. ", "energies": "Final energies are single points by PySCF, in the def2-TZVPD basis with density fitting, in SMD's continuum of water at 25 °C, with SMD18's radii for Br and I and at least 2 Å for each metal. Elements past Kr have def2's scalar-relativistic core potentials, and there is no other relativity, no spin–orbit coupling and no counterpoise correction. The second continuum is C-PCM, with 1.2 times the van der Waals radii (1.32 Å for H, and at least 2.4 Å for metals) and no surface tensions. The values in a vacuum are on the same structures. There most ions with two or more negative charges don't bind their last electrons, which only the basis holds in. CCSD(T) is a composite estimate of its basis limit in a vacuum, with ωB97M-V's solvation energy added: Hartree–Fock in quadruple zeta, MP2's correlation extrapolated from triple and quadruple zeta (both by PySCF), and Psi4's DLPNO-CCSD(T) less its local MP2 in triple zeta, with its normal cut-offs, but for a tight one on pairs and looser ones on triples. The bases are jun-cc-pV(n+d)Z for H, B to F and Al to Cl, cc-pwCVnZ for the d block, and aug-cc-pwCVnZ less its highest diffuse shell for the heavier p block, with core potentials from Cu on. The d block's outer cores and the heavier p block's d shells are correlated, and other cores are frozen. On 14 small reactions of ours, the local approximation was 0.014 eV (0.6% of their mean size) from canonical CCSD(T) on average, and at most 0.04 eV (3%), and bound every complex a little too weakly.", "charges_and_bond_orders": "Charges, Wiberg's bond orders (both in intrinsic atomic orbitals) and frontier levels are ωB97M-V's in SMD. Atoms are numbered by their lines in that point's own structure, and angles are in degrees.", "free_energies": "A free energy adds to each method's energy the zero-point and thermal terms of a rigid rotor and harmonic oscillator, with Grimme's free-rotor entropy for soft modes, at 1 mol/L. Each state is the lowest arrangement that was found for it, with no symmetry number or entropy of conformers, so values are for one bond. Changes of conformer and of hydrogen bonds, the moves of protons away from an intermediate's centre or within the reactants' and products' complexes, and a metal's uptake of water are all taken to be fast.", "barriers_and_rates": "The barrier is the largest rise in free energy along the path, from the separate reactants, their complex, or any intermediate that is reached before that rise's top. B3LYP-D4, with estimated thermal terms, judges which minima off the path are so reached. But where such a minimum seemed deep enough to raise the barrier, and its way in lay within about 30 kJ/mol of that top, ωB97M-V at 25 °C settles it for all methods. Every method's barrier is along the path that is lowest by ωB97M-V, which needn't be its own lowest. Rates are Eyring's, with no tunnelling or recrossing. The continuum is that of pure water at 25 °C at every temperature, which is a rough stand-in for a hot or concentrated bath, and its own entropy is counted in the energy. Bringing molecules together costs a gas's entropy here, so a barrier from the separate reactants probably grows too fast with temperature, by roughly 15 kJ/mol in 100 K, and these rates give no reliable activation energy."}, "known_errors": "These calculations missed their check against measurements, in every method. On 31 measured rates of molecules in water, ωB97M-V's barriers are 13 kJ/mol (17%) off on average, which is over a hundredfold in rate. It orders 49 of 53 clearly different pairs of molecules' rates rightly, but its differences are about as far off as the measured ones are large. Against 19 etch rates of Si, Ge and their compounds, each taken as one site's barrier, it's 27 kJ/mol (30%) off, and orders only 16 of 21 clear pairs rightly, so it doesn't predict selectivities. Its 22 activation energies are 30 kJ/mol (51%) too low on average. No molecule tested an oxidation, fluoride's attack on Si, or any bond of Si or Ge but Si–O, and nothing tested HfO₂, ZrO₂, a low-k film or any III–V compound but AlN. For Si–Si and Si–H bonds, ωB97M-V's barriers are 4 kJ/mol (5%) off on average against five etch rates of silicon, in baths with no oxidant. In our own tests, three new searches in place of the one, with an earlier and less thorough way of following them up, moved 102 barriers by 4 kJ/mol (6%) on average, 13 of them by over 10, and by at most 26. Converging and vibrating the structures again in a triple-zeta basis on every atom moved 21 smaller cases' barriers by 1.2 kJ/mol (1.4%) on average, and by at most 4. The forces leave out the grid's response. Adding it, on a finer grid, moved 34 structures' free energies by 0.3 kJ/mol on average (0.4% of a typical barrier), and by at most 3.", "separate_reactants": {"about": "The zero of every level is the cluster alone at 1 mol/L, and the etchant together with its waters at 13.8 mol/L, which is pure water's 55.3 shared among such clusters, each in the continuum.", "cluster": {"centre": "Si2", "centre's_charge": 0.78, "centre's_neighbours": [{"atoms": "Si2–Si3", "group": "Si(O)(O)(O), which leaves", "length_ang": 2.342, "bond_order": 0.88, "charge": 1.54}, {"atoms": "Si2–O1", "group": "OH", "length_ang": 1.668, "bond_order": 0.75, "charge": -0.92, "hydrogen_bonds_accepted": 0, "angle_from_the_leaving_atom": 106}, {"atoms": "Si2–H8", "group": "H", "length_ang": 1.488, "bond_order": 0.9, "charge": -0.17, "angle_from_the_leaving_atom": 111}, {"atoms": "Si2–H9", "group": "H", "length_ang": 1.488, "bond_order": 0.9, "charge": -0.18, "angle_from_the_leaving_atom": 111}], "highest_filled_eV": -10.023, "lowest_empty_eV": 0.666}, "etchant_with_its_waters": {"molecules": "4 H₂O", "highest_filled_eV": -11.552}}, "mechanism": "associative: the centre takes a new group, and the bond breaks afterwards", "lowest_path_found": [{"point": "the reactants' complex", "molecules": "Si₂H₆O₄ + 4 H₂O", "free_energy_at_25_C_kJ_per_mol": {"ωB97M-V": 4.8, "PBE0-D3(BJ)": -3.0, "r²SCAN-D4": -3.7, "LC-ωPBE-D3(BJ)": 5.8, "CCSD(T)": 6.6, "ωB97M-V in C-PCM": 2.4}, "energy_without_thermal_terms_by_ωB97M-V_kJ_per_mol": -51.5, "centre": "Si2", "centre's_charge": 0.76, "centre's_neighbours": [{"atoms": "Si2–Si3", "group": "Si(O)(O)(O), which leaves", "length_ang": 2.35, "bond_order": 0.86, "charge": 1.52}, {"atoms": "Si2–O1", "group": "OH", "length_ang": 1.668, "bond_order": 0.73, "charge": -0.91, "hydrogen_bonds_accepted": 1, "angle_from_the_leaving_atom": 111}, {"atoms": "Si2–H12", "group": "H", "length_ang": 1.485, "bond_order": 0.93, "charge": -0.16, "angle_from_the_leaving_atom": 111}, {"atoms": "Si2–H13", "group": "H", "length_ang": 1.491, "bond_order": 0.9, "charge": -0.17, "angle_from_the_leaving_atom": 111}]}, {"point": "saddle 1", "what": "Between the two ends of its descents, Si2–O8 forms and H22 moves from O8 to O9.", "unstable_mode_per_cm": "168i", "that_mode_mostly_changes": ["O8–H22"], "free_energy_at_25_C_kJ_per_mol": {"ωB97M-V": 94.3, "PBE0-D3(BJ)": 83.7, "r²SCAN-D4": 76.7, "LC-ωPBE-D3(BJ)": 94.4, "CCSD(T)": 105.9, "ωB97M-V in C-PCM": 98.3}, "energy_without_thermal_terms_by_ωB97M-V_kJ_per_mol": 27.4, "centre": "Si2", "centre's_charge": 0.81, "centre's_neighbours": [{"atoms": "Si2–Si3", "group": "Si(O)(O)(O), which leaves", "length_ang": 2.351, "bond_order": 0.86, "charge": 1.45}, {"atoms": "Si2–O1", "group": "OH", "length_ang": 1.791, "bond_order": 0.51, "charge": -0.9, "hydrogen_bonds_accepted": 1, "angle_from_the_leaving_atom": 104}, {"atoms": "Si2–O8", "group": "OH", "length_ang": 1.793, "bond_order": 0.52, "charge": -0.85, "hydrogen_bonds_accepted": 1, "angle_from_the_leaving_atom": 107}, {"atoms": "Si2–H12", "group": "H", "length_ang": 1.526, "bond_order": 0.84, "charge": -0.23, "angle_from_the_leaving_atom": 107}, {"atoms": "Si2–H13", "group": "H", "length_ang": 1.543, "bond_order": 0.81, "charge": -0.26, "angle_from_the_leaving_atom": 97}], "other_changing_bonds": [{"atoms": "O8–H22", "length_ang": 1.438, "bond_order": 0.24}, {"atoms": "O9–H22", "length_ang": 1.063, "bond_order": 0.59}]}, {"point": "intermediate 1", "what": "an adduct", "molecules": "Si₂H₇O₅⁻ + H₃O⁺ + 2 H₂O", "free_energy_at_25_C_kJ_per_mol": {"ωB97M-V": 91.9, "PBE0-D3(BJ)": 81.5, "r²SCAN-D4": 74.3, "LC-ωPBE-D3(BJ)": 92.6, "CCSD(T)": 104.0, "ωB97M-V in C-PCM": 97.3}, "energy_without_thermal_terms_by_ωB97M-V_kJ_per_mol": 24.9, "centre": "Si2", "centre's_charge": 0.83, "centre's_neighbours": [{"atoms": "Si2–Si3", "group": "Si(O)(O)(O), which leaves", "length_ang": 2.356, "bond_order": 0.85, "charge": 1.45}, {"atoms": "Si2–O1", "group": "OH", "length_ang": 1.825, "bond_order": 0.45, "charge": -0.91, "hydrogen_bonds_accepted": 1, "angle_from_the_leaving_atom": 98}, {"atoms": "Si2–O8", "group": "OH", "length_ang": 1.752, "bond_order": 0.59, "charge": -0.85, "hydrogen_bonds_accepted": 1, "angle_from_the_leaving_atom": 114}, {"atoms": "Si2–H12", "group": "H", "length_ang": 1.507, "bond_order": 0.86, "charge": -0.21, "angle_from_the_leaving_atom": 116}, {"atoms": "Si2–H13", "group": "H", "length_ang": 1.564, "bond_order": 0.77, "charge": -0.29, "angle_from_the_leaving_atom": 90}]}, {"point": "saddle 2", "what": "Between the two ends of its descents, Si2–Si3 breaks.", "unstable_mode_per_cm": "88i", "that_mode_mostly_changes": ["Si2–Si3"], "free_energy_at_25_C_kJ_per_mol": {"ωB97M-V": 109.1, "PBE0-D3(BJ)": 110.5, "r²SCAN-D4": 109.9, "LC-ωPBE-D3(BJ)": 126.4, "CCSD(T)": 130.1, "ωB97M-V in C-PCM": 115.9}, "energy_without_thermal_terms_by_ωB97M-V_kJ_per_mol": 51.6, "centre": "Si2", "centre's_charge": 1.21, "centre's_neighbours": [{"atoms": "Si2–Si3", "group": "Si(O)(O)(O), which leaves", "length_ang": 2.963, "bond_order": 0.39, "charge": 1.04}, {"atoms": "Si2–O1", "group": "OH", "length_ang": 1.689, "bond_order": 0.67, "charge": -0.88, "hydrogen_bonds_accepted": 1, "angle_from_the_leaving_atom": 84}, {"atoms": "Si2–O7", "group": "OH", "length_ang": 1.699, "bond_order": 0.64, "charge": -0.95, "hydrogen_bonds_accepted": 0, "angle_from_the_leaving_atom": 170}, {"atoms": "Si2–H12", "group": "H", "length_ang": 1.475, "bond_order": 0.85, "charge": -0.2, "angle_from_the_leaving_atom": 74}, {"atoms": "Si2–H13", "group": "H", "length_ang": 1.477, "bond_order": 0.86, "charge": -0.21, "angle_from_the_leaving_atom": 84}]}, {"point": "intermediate 2", "what": "an intermediate with the bond broken and a new group on the centre", "molecules": "SiH₄O₃ + SiH₄O₂ + 3 H₂O", "free_energy_at_25_C_kJ_per_mol": {"ωB97M-V": 71.1, "PBE0-D3(BJ)": 81.9, "r²SCAN-D4": 79.5, "LC-ωPBE-D3(BJ)": 100.0, "CCSD(T)": 89.3, "ωB97M-V in C-PCM": 67.8}, "energy_without_thermal_terms_by_ωB97M-V_kJ_per_mol": 12.7, "centre": "Si2", "centre's_charge": 1.38, "centre's_neighbours": [{"atoms": "Si2–Si3", "group": "Si(O)(O)(O), which leaves", "length_ang": 4.6, "bond_order": 0, "charge": 0.85}, {"atoms": "Si2–O1", "group": "OH", "length_ang": 1.649, "bond_order": 0.75, "charge": -0.91, "hydrogen_bonds_accepted": 1, "angle_from_the_leaving_atom": 56}, {"atoms": "Si2–O7", "group": "OH", "length_ang": 1.654, "bond_order": 0.75, "charge": -0.91, "hydrogen_bonds_accepted": 1, "angle_from_the_leaving_atom": 55}, {"atoms": "Si2–H12", "group": "H", "length_ang": 1.481, "bond_order": 0.87, "charge": -0.21, "angle_from_the_leaving_atom": 114}, {"atoms": "Si2–H13", "group": "H", "length_ang": 1.476, "bond_order": 0.89, "charge": -0.19, "angle_from_the_leaving_atom": 134}]}, {"point": "saddle 3", "what": "Between the two ends of its descents, H19 moves from O8 to Si3, H20 moves from O10 to O9 and H22 moves from O9 to O8.", "unstable_mode_per_cm": "942i", "that_mode_mostly_changes": ["O8–H19", "Si3–H19"], "free_energy_at_25_C_kJ_per_mol": {"ωB97M-V": 83.5, "PBE0-D3(BJ)": 78.5, "r²SCAN-D4": 67.9, "LC-ωPBE-D3(BJ)": 98.8, "CCSD(T)": 102.3, "ωB97M-V in C-PCM": 85.1}, "energy_without_thermal_terms_by_ωB97M-V_kJ_per_mol": 35.7, "centre": "Si2", "centre's_charge": 1.35, "centre's_neighbours": [{"atoms": "Si2–Si3", "group": "Si(O)(O)(O), which leaves", "length_ang": 3.815, "bond_order": 0, "charge": 1.12}, {"atoms": "Si2–O1", "group": "OH", "length_ang": 1.667, "bond_order": 0.72, "charge": -0.9, "hydrogen_bonds_accepted": 1, "angle_from_the_leaving_atom": 68}, {"atoms": "Si2–O8", "group": "OH", "length_ang": 1.635, "bond_order": 0.81, "charge": -0.97, "hydrogen_bonds_accepted": 1, "angle_from_the_leaving_atom": 50}, {"atoms": "Si2–H12", "group": "H", "length_ang": 1.486, "bond_order": 0.86, "charge": -0.22, "angle_from_the_leaving_atom": 104}, {"atoms": "Si2–H13", "group": "H", "length_ang": 1.481, "bond_order": 0.89, "charge": -0.2, "angle_from_the_leaving_atom": 146}], "other_changing_bonds": [{"atoms": "Si3–H19", "length_ang": 1.886, "bond_order": 0.45}, {"atoms": "O8–H19", "length_ang": 1.169, "bond_order": 0.43}, {"atoms": "O9–H20", "length_ang": 1.519, "bond_order": 0.2}, {"atoms": "O10–H20", "length_ang": 1.035, "bond_order": 0.63}]}, {"point": "the products' complex", "molecules": "SiH₄O₃ + SiH₄O₂ + 3 H₂O", "free_energy_at_25_C_kJ_per_mol": {"ωB97M-V": -112.8, "PBE0-D3(BJ)": -100.6, "r²SCAN-D4": -114.2, "LC-ωPBE-D3(BJ)": -98.1, "CCSD(T)": -108.0, "ωB97M-V in C-PCM": -117.9}, "energy_without_thermal_terms_by_ωB97M-V_kJ_per_mol": -172.3, "centre": "Si2", "centre's_charge": 1.39, "centre's_neighbours": [{"atoms": "Si2–Si3", "group": "SiH(O)(O)(O), which leaves", "length_ang": 4.824, "bond_order": 0, "charge": 1.68}, {"atoms": "Si2–O1", "group": "OH", "length_ang": 1.651, "bond_order": 0.75, "charge": -0.9, "hydrogen_bonds_accepted": 1}, {"atoms": "Si2–O8", "group": "OH", "length_ang": 1.64, "bond_order": 0.78, "charge": -0.94, "hydrogen_bonds_accepted": 0}, {"atoms": "Si2–H12", "group": "H", "length_ang": 1.481, "bond_order": 0.87, "charge": -0.21}, {"atoms": "Si2–H13", "group": "H", "length_ang": 1.48, "bond_order": 0.87, "charge": -0.21}]}], "barrier": {"at_25_C_kJ_per_mol": {"ωB97M-V": 109.1, "PBE0-D3(BJ)": 113.5, "r²SCAN-D4": 113.6, "LC-ωPBE-D3(BJ)": 126.4, "CCSD(T)": 130.1, "ωB97M-V in C-PCM": 115.9}, "range_over_the_methods_kJ_per_mol": 21.0, "that_range_as_percent_of_ωB97M-V's_barrier": 19, "by_ωB97M-V_it_runs": "from the separate reactants to saddle 2", "its_parts_by_ωB97M-V_kJ_per_mol": {"energy_in_a_vacuum": 43.3, "the_continuum": 8.3, "zero_point_energy": 8.9, "thermal_enthalpy": -4.7, "minus_T_times_entropy": 53.2}, "the_same_rise_by_the_structures'_B3LYP-D4_kJ_per_mol": 115.3}, "rates": [{"celsius": 25, "barrier_by_ωB97M-V_kJ_per_mol": 109.1, "log10_of_the_rate_per_second_in_pure_water": {"ωB97M-V": -6.3, "PBE0-D3(BJ)": -7.1, "r²SCAN-D4": -7.1, "LC-ωPBE-D3(BJ)": -9.3, "CCSD(T)": -10.0, "ωB97M-V in C-PCM": -7.5}}, {"celsius": 80, "barrier_by_ωB97M-V_kJ_per_mol": 119.4, "log10_of_the_rate_per_second_in_pure_water": {"ωB97M-V": -4.8, "PBE0-D3(BJ)": -5.0, "r²SCAN-D4": -4.9, "LC-ωPBE-D3(BJ)": -7.4, "CCSD(T)": -7.9, "ωB97M-V in C-PCM": -5.8}}, {"celsius": 160, "barrier_by_ωB97M-V_kJ_per_mol": 134.7, "log10_of_the_rate_per_second_in_pure_water": {"ωB97M-V": -3.3, "PBE0-D3(BJ)": -3.5, "r²SCAN-D4": -3.4, "LC-ωPBE-D3(BJ)": -5.4, "CCSD(T)": -5.8, "ωB97M-V in C-PCM": -4.1}}], "another_path": {"mechanism": "associative: the centre takes a new group, and the bond breaks afterwards", "points": ["the reactants' complex", "saddle 1", "intermediate 1", {"point": "saddle 4", "what": "Between the two ends of its descents, Si2–Si3 breaks, H23 moves from O10 to Si3 and H24 moves from O7 to O10.", "unstable_mode_per_cm": "85i", "that_mode_mostly_changes": ["Si2–Si3"], "free_energy_at_25_C_kJ_per_mol": {"ωB97M-V": 116.6, "PBE0-D3(BJ)": 118.1, "r²SCAN-D4": 117.2, "LC-ωPBE-D3(BJ)": 134.4, "CCSD(T)": 137.0, "ωB97M-V in C-PCM": 125.5}, "energy_without_thermal_terms_by_ωB97M-V_kJ_per_mol": 63.4, "centre": "Si2", "centre's_charge": 1.24, "centre's_neighbours": [{"atoms": "Si2–Si3", "group": "Si(O)(O)(O), which leaves", "length_ang": 3.044, "bond_order": 0.34, "charge": 1.0}, {"atoms": "Si2–O1", "group": "OH", "length_ang": 1.7, "bond_order": 0.62, "charge": -0.9, "hydrogen_bonds_accepted": 1, "angle_from_the_leaving_atom": 171}, {"atoms": "Si2–O10", "group": "OH", "length_ang": 1.674, "bond_order": 0.69, "charge": -0.89, "hydrogen_bonds_accepted": 1, "angle_from_the_leaving_atom": 84}, {"atoms": "Si2–H12", "group": "H", "length_ang": 1.478, "bond_order": 0.84, "charge": -0.21, "angle_from_the_leaving_atom": 69}, {"atoms": "Si2–H13", "group": "H", "length_ang": 1.475, "bond_order": 0.87, "charge": -0.19, "angle_from_the_leaving_atom": 83}], "other_changing_bonds": [{"atoms": "Si3–H23", "length_ang": 2.723, "bond_order": 0}]}, "the products' complex"], "barrier_at_25_C_kJ_per_mol": {"ωB97M-V": 116.6, "PBE0-D3(BJ)": 121.1, "r²SCAN-D4": 121.0, "LC-ωPBE-D3(BJ)": 134.4, "CCSD(T)": 137.0, "ωB97M-V in C-PCM": 125.5}}, "net_reaction": {"about": "That bond's reaction with the neutral reagent, between separate molecules in the continuum with no explicit water, each at 1 mol/L but for water, which is pure. Against eight measured equilibria, ωB97M-V's net reactions are 28 kJ/mol (109%) too favourable for the four in which HF replaces a borate's OH, and 6 (47%) off on average for the rest.", "smiles": "O + O[SiH2][Si](O)(O)O >> O[SiH2]O + O[SiH](O)O", "free_energy_at_25_C_kJ_per_mol": {"ωB97M-V": -134.7, "PBE0-D3(BJ)": -114.6, "r²SCAN-D4": -127.8, "LC-ωPBE-D3(BJ)": -119.8, "CCSD(T)": -131.3, "ωB97M-V in C-PCM": -138.6}, "energy_without_thermal_terms_by_ωB97M-V_kJ_per_mol": -118.9}, "other_saddles_or_held_points": {"about": "These are the structures' own B3LYP-D4 energies, with no thermal terms, above the reactants' complex. None is on the paths above.", "list": [{"between": ["the reactants' complex", "an adduct"], "is_a_saddle": true, "energy_kJ_per_mol": 86.6, "changing_bonds_ang": ["O–H 1.17", "Si–O 2.21", "O–H 1.43", "O–H 1.26", "O–H 1.07"]}, {"between": ["an adduct", "a side reaction's product"], "is_a_saddle": true, "energy_kJ_per_mol": 90.0, "changing_bonds_ang": ["O–Si 2.33", "O–H 1.55", "O–H 1.21", "O–H 1.21", "O–H 1.03"]}]}, "starts_in_the_search": 8507, "series": ["SiH₂(OH) bound to a substituted Si, in which what changes is the group that leaves", "SiH₂(OH)–Si(OH)₃ with each etchant"], "structures_ang": {"the separate cluster": ["O -0.403 1.040 -2.103", "Si -0.522 1.294 -0.459", "Si 0.334 -0.631 0.563", "O 1.920 -0.912 0.215", "O 0.405 -0.505 2.205", "O -0.640 -1.862 0.066", "H -0.718 1.735 -2.702", "H -1.938 1.532 -0.065", "H 0.263 2.492 -0.055", "H 2.176 -1.027 -0.712", "H -0.420 -0.385 2.699", "H -0.454 -2.773 0.347"], "the reactants' complex": ["O 0.918 0.971 -1.617", "Si 0.348 2.248 -0.708", "Si -0.841 1.476 1.166", "O -1.433 2.814 1.920", "O -2.118 0.530 0.733", "O 0.133 0.679 2.227", "O -1.323 -1.976 0.002", "O -0.806 -0.873 -2.452", "O 2.767 -0.748 -0.529", "O 1.045 -1.714 1.302", "H 2.155 -0.114 -0.977", "H 1.554 3.018 -0.307", "H -0.506 3.135 -1.547", "H -1.970 2.713 2.722", "H -1.929 -0.409 0.479", "H 0.489 -0.208 1.964", "H -1.824 -2.787 0.176", "H -0.468 -2.056 0.496", "H -1.632 -0.492 -2.786", "H -1.055 -1.339 -1.617", "H 0.249 0.309 -1.960", "H 3.049 -1.362 -1.223", "H 1.743 -1.454 0.641", "H 1.455 -2.360 1.896"], "saddle 1": ["O 0.605 -2.250 -0.220", "Si 0.711 -1.245 1.260", "Si 1.412 0.849 0.453", "O 0.393 2.099 0.924", "O 1.467 1.008 -1.191", "O 2.884 1.342 1.051", "O -0.182 -0.922 -2.335", "O -1.079 -1.261 1.157", "O -2.202 -0.283 -0.850", "O -1.977 2.248 -0.444", "H 1.465 -2.659 -0.396", "H 1.973 -2.018 1.632", "H 0.528 -0.835 2.736", "H 0.256 2.221 1.876", "H 0.921 0.392 -1.729", "H 3.619 0.712 0.998", "H 0.136 -1.568 -1.630", "H -0.175 -1.386 -3.185", "H -1.464 -0.857 1.948", "H -1.536 -0.495 -1.583", "H -2.167 0.732 -0.706", "H -1.767 -0.720 0.016", "H -1.146 2.286 0.093", "H -2.674 2.609 0.126"], "intermediate 1": ["O 0.686 -2.146 -0.203", "Si 0.633 -1.185 1.348", "Si 1.409 0.862 0.477", "O 0.383 2.117 0.925", "O 1.496 1.015 -1.168", "O 2.873 1.357 1.094", "O -0.197 -0.901 -2.286", "O -1.102 -1.397 1.230", "O -2.232 -0.375 -0.821", "O -2.069 2.124 -0.294", "H 1.588 -2.456 -0.367", "H 1.679 -2.103 1.927", "H 0.410 -0.511 2.742", "H 0.231 2.235 1.875", "H 0.937 0.413 -1.708", "H 3.619 0.743 1.020", "H 0.173 -1.514 -1.564", "H -0.197 -1.392 -3.121", "H -1.543 -1.028 2.010", "H -1.536 -0.563 -1.545", "H -2.203 0.641 -0.645", "H -1.832 -0.822 0.024", "H -1.179 2.204 0.135", "H -2.028 2.684 -1.085"], "saddle 2": ["O -1.605 1.238 -0.941", "Si -0.073 1.950 -0.923", "Si 0.163 0.669 1.738", "O 0.092 1.092 3.394", "O -0.751 -0.837 1.766", "O 1.781 0.079 1.735", "O -0.041 2.449 -2.547", "O 2.193 -1.705 -0.293", "O -0.308 -2.332 -0.246", "O -1.656 -1.232 -2.136", "H -1.921 0.973 -0.063", "H 1.119 1.085 -0.988", "H 0.022 3.212 -0.162", "H -0.699 1.586 3.656", "H -0.694 -1.362 2.584", "H 2.100 -0.323 2.562", "H -0.551 -1.759 0.587", "H -0.760 3.030 -2.837", "H 2.461 -1.213 -1.085", "H 2.140 -1.025 0.431", "H -0.818 -1.927 -1.042", "H -1.689 -0.295 -1.818", "H 0.691 -2.152 -0.382", "H -1.195 -1.201 -2.989"], "intermediate 2": ["O -0.543 0.375 -1.827", "Si -1.519 1.390 -0.970", "Si 2.214 -0.651 0.782", "O 0.402 -0.840 1.237", "O 1.873 0.035 -0.775", "O 2.361 0.858 1.607", "O -1.186 1.252 0.644", "O -0.782 -2.964 0.389", "O -1.262 -2.263 -2.176", "O 0.586 2.899 1.636", "H 2.450 -0.308 -1.475", "H -1.313 2.800 -1.374", "H -2.903 0.942 -1.222", "H -0.057 -1.698 0.915", "H 0.395 0.265 -1.489", "H 2.804 0.791 2.466", "H -0.228 -0.079 1.067", "H -0.594 1.956 1.058", "H -0.192 -3.734 0.394", "H -0.981 -2.785 -0.569", "H -1.055 -1.300 -2.120", "H -2.196 -2.308 -2.428", "H 1.288 2.197 1.675", "H 0.437 3.169 2.555"], "saddle 3": ["O -1.710 1.284 -0.350", "Si -2.100 0.741 1.176", "Si -0.173 -1.871 -0.827", "O 1.456 -1.410 -1.129", "O -0.136 -3.378 -1.603", "O -1.088 -0.873 -1.879", "O 0.669 2.552 -0.787", "O -1.073 -0.430 1.671", "O 1.376 0.328 2.441", "O 2.241 0.722 0.075", "H -1.568 0.578 -1.035", "H -3.498 0.238 1.149", "H -2.000 1.929 2.055", "H 1.843 -1.590 -2.003", "H -0.956 -3.893 -1.558", "H -0.872 -0.848 -2.827", "H -0.234 2.188 -0.602", "H 0.729 3.376 -0.279", "H -0.740 -1.171 0.830", "H 1.952 0.554 1.054", "H 1.810 -0.406 2.902", "H 0.449 0.015 2.241", "H 1.978 -0.120 -0.446", "H 1.644 1.487 -0.273"], "the products' complex": ["O -1.863 0.627 0.132", "Si -1.683 2.172 0.687", "Si 0.820 -0.624 -2.343", "O -0.792 -0.220 -2.212", "O 1.153 -1.977 -1.491", "O 1.650 0.685 -1.839", "O 1.094 -1.670 1.195", "O -0.137 2.701 0.557", "O -1.517 -1.516 1.802", "O 1.866 0.910 0.855", "H -1.495 0.369 -0.751", "H -2.142 2.106 2.093", "H -2.496 3.133 -0.093", "H -1.443 -0.852 -2.556", "H 1.138 -1.938 -0.497", "H 1.799 0.822 -0.868", "H 0.140 -1.696 1.482", "H 1.571 -2.294 1.764", "H 1.147 -0.894 -3.750", "H 2.710 1.128 1.280", "H -1.726 -0.764 1.196", "H -2.044 -2.261 1.474", "H 0.602 2.075 0.767", "H 1.646 -0.021 1.118"], "saddle 4": ["O 1.241 -0.786 2.465", "Si 0.108 -1.118 1.242", "Si -1.688 -1.369 -1.203", "O -1.204 0.015 -2.198", "O -0.995 -2.645 -2.126", "O -3.302 -1.593 -1.697", "O 0.341 2.434 0.696", "O 2.515 1.670 2.148", "O 0.566 1.660 -1.675", "O -0.920 0.140 1.645", "H 1.948 -1.442 2.565", "H 0.899 -0.988 0.000", "H -0.375 -2.485 1.516", "H -1.299 -0.072 -3.163", "H -0.042 -2.763 -1.997", "H -3.447 -1.858 -2.620", "H -0.195 0.928 -1.889", "H 1.195 2.302 1.184", "H 2.588 2.117 3.005", "H 2.111 0.792 2.350", "H 1.431 1.225 -1.774", "H 0.490 1.989 -0.667", "H -1.721 0.094 1.093", "H -0.245 1.753 1.099"]}, "run_times": ["search by a learned potential (OrbMol-v2) plus a model of solvation (24 atoms): 585 s on 32 vCPUs (Intel Xeon).", "convergence of saddles, with the descents to their ends, by B3LYP-D4 in C-PCM water, in PySCF, 11 runs (24 atoms): 54 to 1,286 s each on 8 vCPUs (AMD EPYC, Intel Xeon).", "relaxation of the lowest candidates by B3LYP-D4 in C-PCM water, in PySCF, 4 runs (24 atoms): 257 to 495 s each on 8 vCPUs (AMD EPYC, Intel Xeon).", "vibrations by B3LYP-D4 in C-PCM water, in PySCF, 9 runs (24 atoms): 425 to 1,213 s each on 16 vCPUs (AMD EPYC, Intel Xeon).", "def2-TZVPD single points in PySCF, in four functionals in SMD water, and in ωB97M-V also in C-PCM and a vacuum, 17 runs (3 to 24 atoms): 18 to 885 s each on 4 vCPUs (AMD EPYC, Intel Xeon).", "search by a learned potential (OrbMol-v2) plus a model of solvation, 2 runs (12 atoms): 32 to 287 s each on 16 vCPUs (AMD EPYC, Intel Xeon).", "relaxation of the lowest candidates by B3LYP-D4 in C-PCM water, in PySCF, 5 runs (3 to 12 atoms): 17 to 139 s each on 4 vCPUs (AMD EPYC).", "vibrations by B3LYP-D4 in C-PCM water, in PySCF, 5 runs (3 to 12 atoms): 7 to 258 s each on 4 vCPUs (AMD EPYC, Intel Xeon).", "search by a learned potential (OrbMol-v2) plus a model of solvation, 3 runs (3 to 8 atoms): 10 to 155 s each on 4 vCPUs (AMD EPYC)."]}